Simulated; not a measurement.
{"formula": "Zr3NiIr2Zn2Ga", "space_group": "Amm2", "property": "plasma frequency and Fermi velocity", "method": {"name": "r²SCAN", "program": "The DFT code and BoltzTraP2 26.3.1", "known_error": "In our tests on 28 metals, its plasma frequencies missed the measured ones by 13% in the median and were mostly too high, most of all in the magnets Fe and FeSn, at 1.7 and 2.6 times the measured."}, "notes": ["BoltzTraP2 interpolated the bands from 600 irreducible k-points. The sums over the Fermi surface are at 300 K, without spin–orbit coupling. The plasma frequency is Drude's, unscreened. All electrons are taken to have one mean free path λ, which isn't calculated. Correlations that make electrons heavier are left out."], "structure": {"cell": {"a": 3.344, "b": 12.45, "c": 7.151}, "sites": [["Zr", "2a", 0, 0, 0], ["Zr", "4d", 0, 0.2006, 0.4042], ["Ni", "2a", 0, 0, 0.5987], ["Ir", "4e", 0.5, 0.1656, 0.1039], ["Zn", "4e", 0.5, 0.1272, 0.7299], ["Ga", "2b", 0.5, 0, 0.3524]], "relaxed_in": "r²SCAN", "starting_structure": "a calculated one from the Open Quantum Materials Database"}, "values": {"plasma_frequency_eV": 3.32, "rms_fermi_velocity_1e5_m_per_s": 3.34, "resistivity_times_mean_free_path_1e-16_ohm_m2": 17.2, "lowest_plasma_frequency_eV": 2.49, "highest_plasma_frequency_eV": 4.52, "resistivity_times_mean_free_path_along_best_axis_1e-16_ohm_m2": 10.5, "resistivity_times_mean_free_path_along_worst_axis_1e-16_ohm_m2": 25.5}, "ground_state": {"method": "r²SCAN", "program": "dft", "energy_above_hull_meV_per_atom": 51, "magnetic_order": "none"}, "notes_on_the_results": {"notes": ["The plasma frequency is 4.52 eV along a, 2.54 along b and 2.49 along c, with a root mean square of 3.32. On their own k-mesh, these sums have 0.63 states per eV and atom at the Fermi level.", "The resistivity times λ is 10.5 × 10⁻¹⁶ Ω m² along a, 24.9 along c and 25.5 along b, with a harmonic mean of 17.2."]}, "run_times": {"this_property": ["r²SCAN single point with band energies (9 atoms, 288 k-points, bands at 100 k-points): 26 s on 4 vCPUs (AMD EPYC).", "r²SCAN single point with band energies, 4 runs (9 atoms, 288 k-points): from 15 s (bands at 240 k-points) to 28 s (bands at 320 k-points) on 16 vCPUs (AMD EPYC), summing to 94 s.", "BoltzTraP2, band interpolation and Boltzmann transport, 3 runs (9 atoms, 6 bands): from 5 s (100 irreducible k-points) to 8 s (600 irreducible k-points) on 4 vCPUs (AMD EPYC), summing to 18 s.", "Together these used 28 vCPU-minutes."]}}